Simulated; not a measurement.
{"formula": "C6H9N3O2", "space_group": "P2_12_12_1", "property": "relaxed structure and formation energy", "method": {"name": "r²SCAN+rVV10", "program": "dft", "known_error": "On molecular and organic crystals with hydrogen in our tests, none with a Hubbard U, it put 14 formation energies 0.1 eV per atom below their measured enthalpies, and made volumes 5% too small, on average. Its competing phases and elements may have used any of our builds. Put on one zero, their energies agreed within 0.13 meV per atom in nine of ten, but about one magnetic run in fifty ended in another state."}, "notes": ["A learned potential took the relaxation's first steps, and DFT finished it. No distortion of lower symmetry was looked for, except any that an order of spins or orbitals brings, so the crystal may be unstable against one.", "The hull is built from a list of measured and predicted phases of these elements, in the same method. Most of those were relaxed by a learned potential and then loosely by DFT, which in a few left the potential's cell as it was.", "The formation energy leaves out zero-point energy, which matters with so much hydrogen, and in our tests those of compounds rich in N–H bonds lay 0.06 to 0.19 eV per atom below their measured enthalpies.", "The cohesive energy is relative to free atoms, and not to free molecules.", "An organic compound can lie far above the hull and still keep, since its bonds change only over high barriers.", "The groups are judged by their atoms' distances, and leave out bonds to metals.", "A label such as C1 counts that element's sites, in the structure's order.", "The formation energy is relative to graphite, H₂ molecules, O₂ molecules and N₂ molecules.", "Another structure of this formula may hold other molecules, as an isomer does, and then isn't a form of the same compound.", "In a crystal of molecules, the gap in r²SCAN+rVV10 was typically 35 to 45% narrower than by G₀W₀ in our tests."], "structure": {"cell": {"a": 5.092, "b": 7.037, "c": 18.718}, "sites": [["C", "4a", 0.0689, 0.0773, 0.4826], ["C", "4a", 0.0694, 0.4582, 0.2451], ["C", "4a", 0.1691, 0.4053, 0.3198], ["C", "4a", 0.1957, 0.4615, 0.9388], ["C", "4a", 0.2003, 0.5797, 0.5046], ["C", "4a", 0.2027, 0.584, 0.366], ["H", "4a", 0.0157, 0.1946, 0.6363], ["H", "4a", 0.0118, 0.6535, 0.3701], ["H", "4a", 0.028, 0.3095, 0.345], ["H", "4a", 0.0249, 0.6551, 0.52], ["H", "4a", 0.0507, 0.1306, 0.721], ["H", "4a", 0.112, 0.8351, 0.7977], ["H", "4a", 0.1512, 0.4889, 0.109], ["H", "4a", 0.1642, 0.3174, 0.8386], ["H", "4a", 0.2317, 0.1485, 0.4572], ["O", "4a", 0.1737, 0.9844, 0.2611], ["O", "4a", 0.2385, 0.4772, 0.197], ["N", "4a", 0.037, 0.0601, 0.5524], ["N", "4a", 0.0771, 0.6975, 0.8142], ["N", "4a", 0.1284, 0.494, 0.0538]], "relaxed_in": "r²SCAN+rVV10", "before_relaxation": {"source": "a measured one from the Crystallography Open Database", "space_group": "P2_12_12_1", "cell": {"a": 5.152, "b": 7.223, "c": 18.844}, "sites": [["C", "4a", 0.0633, 0.0801, 0.4835], ["C", "4a", 0.0651, 0.4726, 0.2456], ["C", "4a", 0.1662, 0.416, 0.3193], ["C", "4a", 0.1961, 0.4606, 0.9389], ["C", "4a", 0.2021, 0.5789, 0.5046], ["C", "4a", 0.2037, 0.5879, 0.3665], ["H", "4a", 0.0073, 0.1872, 0.6403], ["H", "4a", 0.023, 0.6543, 0.3711], ["H", "4a", 0.0257, 0.3232, 0.3427], ["H", "4a", 0.0334, 0.6551, 0.5199], ["H", "4a", 0.0343, 0.125, 0.723], ["H", "4a", 0.1275, 0.8157, 0.7953], ["H", "4a", 0.1506, 0.4938, 0.1068], ["H", "4a", 0.1671, 0.3151, 0.84], ["H", "4a", 0.2175, 0.1524, 0.4585], ["O", "4a", 0.1753, 0.9982, 0.2598], ["O", "4a", 0.2309, 0.4945, 0.1976], ["N", "4a", 0.0322, 0.0606, 0.5529], ["N", "4a", 0.0838, 0.6861, 0.8118], ["N", "4a", 0.1296, 0.4974, 0.0533]]}}, "values": {"formation_energy_eV_per_atom": -0.334, "energy_above_hull_meV_per_atom": 140, "cohesive_energy_eV_per_atom": 4.7, "band_gap_eV": 4.74, "gap_is_direct": false, "least_direct_gap_eV": 4.86, "density_g_per_cm3": 1.54, "volume_Å3_per_atom": 8.38, "magnetic_order": "none", "covalent_groups_of_non_metals_per_formula_unit": {"C6H9N3O2": 1}, "dimensions_of_bonding": 0, "is_polar": false, "nearest_neighbours_Å": {"H–N": 1.03, "C–H": 1.08, "C–O": 1.25, "C–N": 1.32, "C–C": 1.37}, "neighbours": {"C1": "1 H at 1.08 Å and 2 N at 1.32 and 1.35 Å (N–C–N 112°)", "C2": "2 O at 1.25 and 1.26 Å (126° apart) and 1 C at 1.53 Å", "C3": "1 H at 1.09 Å, 1 N at 1.48 Å and 2 C at 1.53 and 1.54 Å", "C4": "2 C at 1.37 and 1.49 Å and 1 N at 1.38 Å", "C5": "1 H at 1.08 Å, 1 N at 1.37 Å and 1 C at 1.37 Å (N–C–C 106°)", "C6": "2 H at 1.09 and 1.10 Å (107° apart) and 2 C at 1.49 and 1.54 Å (C–C–C 112°)", "H1": "1 N at 1.04 Å, facing 1 N at 1.84 Å (N–H···N 143°)", "H2, H3, H4, H8 and H9": "1 C at 1.08 to 1.10 Å", "H5 and H6": "1 N at 1.03 to 1.04 Å, facing 1 O at 1.79 to 1.81 Å (N–H···O 151 to 165°)", "H7": "1 N at 1.04 Å, facing 1 O at 1.71 Å (N–H···O 171°)", "O1 and O2": "1 C at 1.25 to 1.26 Å", "N1": "2 C at 1.32 and 1.38 Å (106° apart)", "N2": "3 H (1 at 1.03 and 2 at 1.04 Å) and 1 C at 1.48 Å", "N3": "1 H at 1.04 Å and 2 C at 1.35 and 1.37 Å (C–N–C 107°)"}, "lowest_mixture_of_other_formulas": [{"formula": "NH4CH2O2N", "space_group": "Ibam", "share_of_atoms": 0.55, "formation_energy_eV_per_atom": -0.731, "structure_is_from": "the Materials Project"}, {"formula": "C", "share_of_atoms": 0.25}, {"formula": "NH3", "space_group": "P2_13", "share_of_atoms": 0.2, "formation_energy_eV_per_atom": -0.365, "structure_is_from": "the Materials Project"}], "energy_above_that_mixture_meV_per_atom": 140}, "measured": ["Measured at 105 K: a = 5.152 Å, b = 7.223 Å and c = 18.844 Å (Novelli et al., Acta Crystallographica B, 2021; COD 2108886). The relaxed volume is 4.3% smaller. In the measured cell, the relaxed fractional coordinates put every atom within 0.17 Å of its measured place.", "Measured: volume 8.93 Å³/atom (295 K, diffraction)."], "notes_on_the_results": {"notes": ["The strongest bonds, judged by their lengths, form separate C₆H₉O₂N₃ groups, and the shortest contact between those is H–O at 1.71 Å. Between atoms other than H it is O–N at 2.74 Å.", "Another structure of this formula, a measured one (COD 2108883) in space group P2_1, is level with the crystal, and has nearly the same volume.", "No moments survive from a start with parallel spins.", "The band gap is indirect, from a point near k = (0.38, 0.03, 0.08) to Γ. The least direct gap lies at Γ. Here k is in the reciprocal axes of the conventional cell."]}, "run_times": {"relaxation_and_ground_state": ["The learned potential PET-MAD, first guess at the structure, which DFT may not use (80 atoms): 29 s on 4 vCPUs (AMD EPYC).", "r²SCAN+rVV10 single point (80 atoms, 18 k-points, spin-polarised): 14 s on 16 vCPUs (AMD EPYC).", "r²SCAN+rVV10 relaxation, 2 runs (80 atoms): 18 s (72 k-points, 2 steps) and 93 s (18 k-points, 15 steps) on 16 vCPUs.", "r²SCAN+rVV10 single point with band energies, 3 runs (80 atoms, 16 k-points): from 17 s (bands at 35 k-points) to 45 s (bands at 27 k-points) on 16 vCPUs, summing to 1.7 min.", "Together these used 63 vCPU-minutes."]}}